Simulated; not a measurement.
{"formula": "MoS2", "space_group": "R3m", "property": "point defect", "of": {"defect": "N on S's site", "site": ["S", "3a", 0, 0, 0.2497]}, "method": {"name": "r²SCAN+rVV10 supercell at one k-point, searched from several starting structures in PBEsol, corrected for its size, and set against HSE06's band edges, with the energies of the states that are stable or nearly so from a larger supercell of 96 atoms", "program": "VASP 6.6.1, with our DFT code for the band edges and the permittivity, and pydefect 0.10.1 for the correction", "known_error": "Twenty-four acceptors' levels were 0.26 eV from measured ones on average, and mostly too deep; formation energies were 0.5 eV off for Schottky and Frenkel pairs, nearly all in halides, and a like calculation of neutral oxygen vacancies was 0.8 eV off; those tests had no larger supercell, with which 21 acceptors' error fell from 0.22 to 0.16 eV."}, "notes": ["N₂ is taken as no richer than at 1000 K and 1 bar, and all else is at 0 K."], "caution": "Some of these results are doubtful; see the notes after them.", "structure": {"cell": {"a": 3.175, "c": 18.582}, "sites": [["Mo", "3a", 0, 0, 0], ["S", "3a", 0, 0, 0.2497], ["S", "3a", 0, 0, 0.417]], "relaxed_in": "r²SCAN+rVV10", "starting_structure": "a measured one from the Crystallography Open Database"}, "values": {"host_band_gap_eV": 1.42, "stable_charges": [0, -1], "transition_levels": [{"charges": "0/-1", "above_valence_band_eV": 0.15, "below_conduction_band_eV": 1.27, "kind": "probably a shallow acceptor"}], "formation_energy_with_fermi_level_at_valence_band_top_eV": {"0": 1.65, "-1": 1.8}, "formation_energy_with_fermi_level_in_mid_gap_eV": 1.09, "growth_for_these_energies": {"favours_the_defect": "most", "chemical_potentials_from_elements_at_0_K_eV": {"N": -1.03, "S": -1.38}, "in_equilibrium_with": ["N₂ gas at 1000 K and 1 bar", "solid Mo₅N₆ (structure by analogy)"]}, "unpaired_electrons": {"0": 1, "-1": 0}}, "ground_state": {"method": "r²SCAN+rVV10", "program": "our DFT code", "energy_above_hull_meV_per_atom": 0, "magnetic_order": "none"}, "notes_on_the_results": {"notes": ["Charges from +1 to −1 were calculated, in a supercell of 48 atoms whose images lie 9.6 Å apart. There, at one mean-value k-point, away from Γ, VASP relaxed 16 defect structures with PBEsol, and then, with r²SCAN+rVV10, the best at each charge that the defect held. A relaxation stops, often at its first step in the second functional, once it is predicted to gain under 4 meV more in the first or 8 meV in the second, and that gain is counted. One that runs out of steps may have up to 50 meV left. The size correction (after Kumagai and Oba) uses a static permittivity of 5.9 to 15.0 by axis. Each of two sites of S had its own search through the charges. The numbers here are for the site S1, on which the defect costs least in r²SCAN+rVV10, to within 0.05 eV, at a charge of −1.", "Aligned by the mean electrostatic potential, HSE06's valence-band top lies 0.28 eV below r²SCAN+rVV10's, and its conduction-band bottom 0.10 eV above r²SCAN+rVV10's, whose gap is 1.04 eV with the supercell's settings. Unless it is said below, a deep level stays put while those edges move, so its depth changes by that edge's shift.", "With r²SCAN+rVV10, VASP also relaxed the states that are stable or nearly so in a larger supercell, of 96 atoms whose images lie 12.7 Å apart, and corrected them likewise. That changed their energies by −0.10 eV at 0 and +0.07 eV at −1. The results include those changes, while the structures, the relaxation that follows a capture and any other state's energy are the first cell's. Counting from the valence-band top, the first cell alone gave (0/−1) shallow, about 0.083 eV from the valence-band top by a hydrogen-like model.", "At a charge of 0 the hole has a wide orbital made of the band's own states, so that hole's energy is counted from the valence-band top, and moves with it from r²SCAN to HSE06.", "At a charge of −1, it has 3 Mo at 2.02 Å, where S had 3 Mo at 2.40 Å, and lies 0.6 Å off the site. At a charge of 0, with one unpaired electron, it has 3 Mo at 2.01 Å, where S had 3 Mo at 2.40 Å, and lies 0.6 Å off the site.", "The following capture's numbers are only for information, and aren't settled, since a carrier has a wide orbital, which so small a cell confines. At a charge of 0 the defect can capture an electron from the conduction-band bottom, which frees 1.27 eV. The atoms then move, by 0.5 amu^½ Å in mass-weighted distance, and give 0.04 eV to phonons, so the emission peaks at 1.23 eV. They relax too little within the cell for the phonons' energy to be told from noise, but by a classical estimate the band is 0.11 eV wide at half its height at 300 K. As it came, that energy is 50 meV, for a Huang–Rhys factor of 0.8, which is only for information. The two states' parabolas cross 9.8 eV up, which is the classical barrier to capture without light. Any error in HSE06's gap passes into these energies.", "The levels on the other site are only for information, and are from r²SCAN+rVV10's energies in the first supercell, counted from HSE06's valence-band top. On S2 it costs 0.01 eV more in mid-gap, and has (0/−1) shallow, about 0.083 eV from the valence-band top by a hydrogen-like model.", "The level (0/−1) is probably shallow, since nearly all of its depth is the correction for the cell's size. Only the nearest neighbours are listed, so longer bonds may be left out. An element's sites are numbered in the order in which the structure lists them.", "The remaining notes are on the crystal's structure and ground state.", "At its size, the gap in r²SCAN+rVV10 is typically 20 to 40% too narrow, by our tests, and can be under half the real one."]}, "run_times": {"this_property": ["Our DFT code, r²SCAN single point, 2 runs (3 atoms): 2 s (196 k-points) and 3 s (722 k-points) on 4 vCPUs (AMD EPYC).", "Our DFT code, r²SCAN single point with band energies, 3 runs (3 atoms): from 6 s (196 k-points, bands at 38 k-points) to 9 s (196 k-points, bands at 151 k-points) on 4 vCPUs (AMD EPYC), summing to 23 s.", "Our DFT code, HSE06 single point with band energies (3 atoms, 432 k-points, bands at 2 k-points): 18 s on 16 vCPUs (AMD EPYC).", "Our DFT code, r²SCAN DFPT Γ-point phonons, permittivity and Born charges with their ground state (3 atoms, 338 k-points, further k-points of its own for the field's response): 28 s on 4 vCPUs (AMD EPYC).", "pydefect, finite-size charge corrections, 19 runs: 2 to 4 s each on 4 vCPUs, summing to 45 s.", "Its runs, timed or not, include those on the perfect crystal, and any on an element, but not those behind its hull of competing phases."]}}